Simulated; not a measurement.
{"formula": "Mg5ZnO6", "space_group": "C2/m", "property": "phonon spectrum", "method": {"name": "harmonic phonons by finite displacements in r²SCAN", "program": "The DFT code for the forces and phonopy 4.13 for the interpolation, with our own scripts for the force constants and sums", "known_error": "In our tests of r²SCAN on insulators without moments, the highest optical frequency at Γ, without any longitudinal shift, was typically 1.3% from the measured one (91 crystals) and the entropy at 298 K 1.2% (62), with nine in ten within about 6 and 4%, but one soft polar mode was 30% too low."}, "notes": ["The force constants are from frozen waves at 12 distinct wavevectors, on a superlattice that is at least 11 Å across.", "The LO–TO splitting is from Born charges and ε∞ found by perturbation theory with r²SCAN.", "The optical frequencies at Γ are without the shift of the longitudinal modes.", "The sums over the modes are given whether or not the crystal survives to each temperature, and leave out anharmonicity and thermal expansion.", "An instability between the calculated wavevectors could be missed, as could a weak one to a uniform strain.", "The Debye temperature is that of a Debye spectrum with the same mean frequency, and can lie far from the usual one, which rests on the sound waves.", "The dispersion's lines are in the reciprocal axes of the conventional cell, and run from Γ up to the wave that doubles the primitive cell. A point with * is interpolated, which is least sure for the lowest branches, and can make a real mode imaginary. At ζ = 0 the longitudinal modes have their shift for that direction.", "Wavevectors q are in the reciprocal axes of the conventional cell. After ≡ comes the shortest equivalent one.", "The remaining notes are on the crystal's structure and ground state.", "The gap in r²SCAN is typically 20 to 30% too narrow, by our tests."], "values": {"has_imaginary_modes": false, "highest_frequency_cm-1": 696, "optical_frequencies_at_gamma_cm-1": [185, 192, 196, 276, 289, 301, 302, 342, 344, 345, 355, 375, 379, 380, 384, 389, 390, 401, 403, 403, 407, 423, 432, 465, 475, 496, 498, 510, 513, 520, 525, 528, 575], "highest_longitudinal_frequency_at_gamma_cm-1": 696, "frequencies_at_zone_boundary_cm-1": {"q = (0, 0, 1/2)": [139, 139, 170, 170, 179, 246, 261, 290, 300, 319, 324, 329, 360, 364, 373, 373, 377, 381, 393, 395, 395, 397, 399, 409, 424, 430, 479, 479, 482, 490, 517, 518, 522, 528, 647, 676], "q = (1, 0, 0) ≡ (0, 1, 0)": [141, 156, 176, 179, 222, 240, 260, 280, 281, 300, 302, 320, 335, 343, 344, 350, 355, 372, 381, 403, 406, 412, 415, 419, 432, 439, 439, 465, 476, 519, 524, 527, 544, 574, 628, 657], "q = (1/2, 1/2, 0)": [148, 158, 176, 194, 221, 258, 265, 277, 296, 305, 321, 335, 336, 340, 365, 379, 389, 391, 396, 398, 403, 409, 414, 415, 426, 436, 439, 448, 461, 468, 532, 540, 546, 560, 621, 648], "q = (1/2, 1/2, 1/2)": [155, 156, 171, 222, 234, 252, 261, 275, 277, 282, 296, 308, 344, 345, 346, 360, 363, 384, 392, 393, 401, 404, 406, 414, 414, 439, 441, 447, 450, 516, 542, 555, 569, 577, 602, 629], "q = (1, 0, 1/2) ≡ (0, 1, 1/2)": [159, 164, 171, 243, 248, 255, 268, 273, 276, 279, 299, 323, 356, 371, 377, 378, 391, 392, 393, 395, 397, 408, 408, 423, 424, 429, 432, 435, 439, 449, 545, 557, 574, 581, 602, 604]}, "dispersion_cm-1": {"(ζ, 0, 0)": {"ζ = 0": [0, 0, 0, 188, 196, 198, 276, 289, 301, 302, 342, 344, 345, 355, 375, 379, 384, 389, 389, 401, 401, 403, 403, 423, 432, 465, 475, 496, 498, 510, 513, 520, 525, 528, 575, 695], "ζ = 1/2*": [144, 146, 173, 207, 208, 255, 270, 274, 290, 309, 319, 330, 339, 373, 373, 382, 383, 384, 392, 395, 397, 403, 410, 411, 423, 430, 432, 445, 481, 485, 520, 522, 551, 589, 590, 663], "ζ = 1": [141, 156, 176, 179, 222, 240, 260, 280, 281, 300, 302, 320, 335, 343, 344, 350, 355, 372, 381, 403, 406, 412, 415, 419, 432, 439, 439, 465, 476, 519, 524, 527, 544, 574, 628, 657]}, "(0, ζ, 0)": {"ζ = 0": [0, 0, 0, 185, 192, 203, 276, 289, 302, 302, 342, 344, 345, 355, 375, 380, 384, 389, 390, 393, 403, 403, 407, 423, 432, 465, 475, 496, 498, 510, 513, 520, 525, 528, 575, 695], "ζ = 1/2*": [87, 105, 153, 184, 195, 216, 267, 280, 300, 301, 327, 327, 345, 355, 360, 362, 370, 379, 392, 394, 399, 400, 404, 426, 438, 451, 466, 478, 494, 495, 501, 532, 554, 566, 580, 683], "ζ = 1": [141, 156, 176, 179, 222, 240, 260, 280, 281, 300, 302, 320, 335, 343, 344, 350, 355, 372, 381, 403, 406, 412, 415, 419, 432, 439, 439, 465, 476, 519, 524, 527, 544, 574, 628, 657]}, "(0, 0, ζ)": {"ζ = 0": [0, 0, 0, 189, 196, 197, 276, 289, 301, 302, 342, 344, 345, 355, 375, 379, 380, 389, 389, 401, 403, 403, 407, 423, 432, 465, 475, 495, 498, 510, 513, 518, 525, 528, 575, 696], "ζ = 1/4*": [84, 85, 147, 188, 188, 209, 266, 267, 305, 311, 315, 353, 361, 362, 366, 379, 383, 389, 392, 401, 402, 405, 412, 422, 423, 448, 472, 474, 490, 496, 514, 516, 524, 528, 617, 688], "ζ = 1/2": [139, 139, 170, 170, 179, 246, 261, 290, 300, 319, 324, 329, 360, 364, 373, 373, 377, 381, 393, 395, 395, 397, 399, 409, 424, 430, 479, 479, 482, 490, 517, 518, 522, 528, 647, 676]}}, "density_of_states": {"bin_width_cm-1": 40, "percent_of_modes": [0, 0, 1, 4, 5, 4, 8, 9, 8, 17, 17, 8, 3, 6, 4, 3, 2, 0]}, "mean_frequency_cm-1": 379, "mean_frequency_by_element_cm-1": {"Mg": 347, "Zn": 183, "O": 438}, "debye_temperature_of_the_mean_frequency_K": 727, "widest_gap_cm-1": 0, "zero_point_energy_meV_per_atom": 70.5, "vibrational_free_energy_meV_per_atom": {"50 K": 70, "100 K": 70, "200 K": 65, "298 K": 53, "600 K": -19, "1000 K": -170}, "vibrational_entropy_J_per_K_mol_atoms": {"50 K": 0.2, "100 K": 1.9, "200 K": 8.4, "298 K": 15.0, "600 K": 29.9, "1000 K": 42.1}, "isochoric_heat_capacity_J_per_K_mol_atoms": {"50 K": 0.8, "100 K": 4.9, "200 K": 14.1, "298 K": 18.8, "600 K": 23.1, "1000 K": 24.3}, "isochoric_specific_heat_at_298_K_J_per_g_K": 0.797, "mean_on_site_force_constant_N_per_m": {"Mg": 188, "Zn": 150, "O": 191}, "rms_displacement_along_one_axis_at_298_K_Å": {"Mg": 0.064, "Zn": 0.067, "O": 0.064}, "rms_displacement_along_one_axis_at_0_K_Å": {"Mg": 0.047, "Zn": 0.04, "O": 0.051}, "rms_displacement_by_axis_at_298_K_Å": {"Mg": {"a": 0.064, "b": 0.064, "c": 0.064}, "Zn": {"a": 0.068, "b": 0.067, "c": 0.067}, "O": {"a": 0.064, "b": 0.064, "c": 0.064}}}, "structure": {"cell": {"a": 5.164, "b": 8.94, "c": 5.163, "beta": 109.51}, "sites": [["Mg", "2a", 0, 0, 0], ["Mg", "4g", 0, 0.3346, 0], ["Mg", "4h", 0, 0.1669, 0.5], ["Zn", "2d", 0, 0.5, 0.5], ["O", "4i", 0.2467, 0, 0.7535], ["O", "8j", 0.2472, 0.1687, 0.2479]], "relaxed_in": "r²SCAN", "starting_structure": "a calculated one from the Alexandria database"}, "ground_state": {"method": "r²SCAN", "program": "dft", "energy_above_hull_meV_per_atom": 15, "magnetic_order": "none"}, "notes_on_the_results": {"notes": ["The zone's boundary is listed only where a wave doubles the cell. The softest mode there has 73% of its kinetic energy on Zn and 18% on Mg, and moves the atoms mostly along a. Zn moves furthest.", "The spectrum has no gap wider than 6 cm⁻¹."]}, "run_times": {"this_property": ["r²SCAN single point, 27 runs (12 atoms, 144 k-points): 13 to 26 s each on 4 vCPUs (Intel Xeon), summing to 10 min.", "r²SCAN single point, 158 runs: from 6 s (24 atoms, 72 k-points) to 66 s (72 atoms, 24 k-points) on 16 vCPUs, summing to 53 min.", "r²SCAN DFPT permittivity and Born charges with their ground state (12 atoms, 84 k-points, further k-points of its own for the field's response): 10 s on 16 vCPUs (AMD EPYC).", "phonopy, phonon spectrum and thermal properties from given force constants (12 atoms): 15 s on 4 vCPUs (Intel Xeon).", "phonopy, phonon density of states from given force constants (12 atoms): 8 s on 4 vCPUs (Intel Xeon).", "phonopy, phonon dispersion from given force constants (12 atoms): 2 s on 4 vCPUs (Intel Xeon).", "Together these used 15 vCPU-hours."]}}